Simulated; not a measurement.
{"material": "amorphous Al₂Si₂O₇ on Ge", "family": "amorphous insulators on silicon, germanium and other cubic channels", "design": {"channel": "Ge", "host": "Al", "guest": "Si", "share": 0.5, "nitrogen": 0}, "what": "one cell of amorphous Al₂Si₂O₇", "formula": "Al22O77Si22", "method": "Quenched from the melt with the learned potential PET-MAD, which also gave the vibrations, and relaxed with its cell in r²SCAN (our DFT code). The gap with vibrations is from one snapshot, so its difference from the gap at rest is noisy. A gap is at Γ. It passes over one filled level for every 20 anions, and up to as many empty ones that are spread over fewer than ten atoms. The optical permittivity is from r²SCAN in VASP.", "check_against_measurements": {"summary": "This method failed its check, against internal photoemission from one group on 12 channels and photoemission from seven groups on silicon. Between channels, a change in the insulator's conduction edge over the channel's valence edge was 0.68 eV off (root mean square), where 0.5 was allowed and predicting no change gives 0.70. A change of insulator was 0.69 eV off for electrons, against 0.64, and 0.87 for holes, against 0.92. Without silica, both were about twice as far off as predicting no change. Against internal photoemission, the conduction edges of insulators other than silica lay 0.5 eV too low on silicon, on average, and 0.5 eV too high on germanium. Barriers for holes were 0.7 eV too high on average, and Al₂O₃'s and HfO₂'s on silicon 0.9 to 2.3 eV too high. Nine of the alloy channels weren't compared, SiGe among them. The channel's gap, which the barrier for electrons subtracts, is unchecked, as are the density, the permittivity and the bonds.", "properties": {}}, "caveats": ["By our own rule, a cell is partly crystallised if its cations' strongest Bragg peak is over half a perfect crystal's. Glassy ones have 0.15 to 0.4 of it, and some lie between.", "The hybrid's gaps of these glasses can miss those of real films by about 2 eV either way. Silica's is 9.9 eV against a measured 8.9 (Afanas'ev and Stesmans, 2000)."], "quench_ps": 13.8, "partly_crystallised": false, "density_g_cm3": 2.332, "optical_permittivity_zz": 2.25, "gap_ev": {"r2scan": 4.85, "hse06": 5.946, "dielectric_dependent_pbe0": 8.693, "dielectric_dependent_pbe0_with_vibrations": 8.47}, "cations": {"Al": {"anions_around": 4.136, "median_bond_angstrom": 1.778}, "Si": {"anions_around": 4.0, "median_bond_angstrom": 1.62}}, "largest_force_left_ev_angstrom": 0.039, "structure_from_learned_potential": {"lattice_angstrom": [[12.007, 0.0, 0.0], [0.0, 12.007, 0.0], [0.0, 0.0, 12.007]], "sites_fractional": [["O", 0.3519, 0.7376, 0.2564], ["Al", 0.6204, 0.1988, 0.1169], ["O", 0.4054, 0.002, 0.9316], ["O", 0.7373, 0.7104, 0.1248], ["Al", 0.6324, 0.7918, 0.1732], ["O", 0.1234, 0.3464, 0.4584], ["Al", 0.0072, 0.9549, 0.9439], ["O", 0.4087, 0.5451, 0.3844], ["O", 0.2623, 0.8307, 0.6136], ["Al", 0.565, 0.5103, 0.7382], ["O", 0.6922, 0.861, 0.4819], ["O", 0.8044, 0.5637, 0.4663], ["O", 0.8241, 0.411, 0.3096], ["O", 0.2006, 0.6305, 0.3799], ["O", 0.5411, 0.3013, 0.0332], ["O", 0.1608, 0.0304, 0.6274], ["O", 0.3586, 0.604, 0.0829], ["O", 0.9169, 0.223, 0.0822], ["Si", 0.8633, 0.2586, 0.5544], ["Si", 0.1495, 0.8989, 0.6007], ["O", 0.2765, 0.2041, 0.5465], ["O", 0.8159, 0.6355, 0.9394], ["O", 0.2792, 0.4311, 0.5585], ["O", 0.5555, 0.2781, 0.6417], ["O", 0.7447, 0.69, 0.6263], ["Al", 0.0513, 0.4389, 0.5463], ["Si", 0.8515, 0.1227, 0.0187], ["O", 0.162, 0.2296, 0.725], ["Al", 0.7705, 0.8742, 0.3599], ["Al", 0.2102, 0.2842, 0.0047], ["O", 0.0095, 0.3719, 0.2001], ["Si", 0.5746, 0.2734, 0.7723], ["O", 0.7425, 0.2874, 0.4935], ["Al", 0.9496, 0.8845, 0.4705], ["Si", 0.019, 0.2395, 0.1673], ["O", 0.8871, 0.7715, 0.3972], ["O", 0.5346, 0.1169, 0.1925], ["Si", 0.3371, 0.4782, 0.1301], ["O", 0.5656, 0.7323, 0.2888], ["Si", 0.1676, 0.3539, 0.7761], ["O", 0.3327, 0.0944, 0.7373], ["O", 0.8622, 0.5246, 0.1196], ["O", 0.9362, 0.9609, 0.8154], ["Si", 0.3229, 0.498, 0.665], ["O", 0.2641, 0.6181, 0.6767], ["Si", 0.9388, 0.8638, 0.7299], ["O", 0.8871, 0.7527, 0.791], ["Al", 0.1921, 0.8449, 0.9364], ["O", 0.0214, 0.5771, 0.5181], ["Al", 0.5536, 0.9845, 0.2286], ["Si", 0.3071, 0.7442, 0.7094], ["O", 0.3989, 0.7486, 0.4468], ["O", 0.4958, 0.1878, 0.8422], ["O", 0.0613, 0.8379, 0.6853], ["O", 0.4535, 0.5146, 0.6538], ["Si", 0.727, 0.825, 0.6038], ["Al", 0.5554, 0.7689, 0.7834], ["O", 0.6588, 0.3182, 0.1994], ["O", 0.3278, 0.3891, 0.0259], ["O", 0.7774, 0.1712, 0.312], ["O", 0.5268, 0.8831, 0.1191], ["O", 0.0888, 0.8914, 0.481], ["O", 0.3408, 0.3219, 0.3787], ["Al", 0.5851, 0.4133, 0.1197], ["Si", 0.8321, 0.2444, 0.8012], ["O", 0.2294, 0.4747, 0.2067], ["O", 0.3218, 0.2112, 0.9322], ["O", 0.4556, 0.4399, 0.1947], ["Si", 0.8936, 0.1222, 0.3535], ["O", 0.1491, 0.9815, 0.9381], ["O", 0.9204, 0.377, 0.5678], ["Al", 0.4461, 0.8788, 0.9959], ["Si", 0.7622, 0.5955, 0.0617], ["Al", 0.7753, 0.6535, 0.7933], ["O", 0.2568, 0.779, 0.8282], ["O", 0.8439, 0.1999, 0.6736], ["O", 0.6984, 0.266, 0.8147], ["O", 0.0434, 0.801, 0.9586], ["O", 0.1646, 0.6847, 0.1574], ["O", 0.6563, 0.8535, 0.7121], ["O", 0.9968, 0.1524, 0.2713], ["Al", 0.9635, 0.4731, 0.7823], ["Si", 0.3301, 0.6493, 0.3848], ["O", 0.5243, 0.3928, 0.8286], ["Al", 0.4469, 0.4121, 0.3471], ["Si", 0.7756, 0.5583, 0.5932], ["O", 0.0829, 0.4308, 0.6995], ["O", 0.9157, 0.0071, 0.0418], ["O", 0.8637, 0.8767, 0.6097], ["Si", 0.2919, 0.7127, 0.1319], ["O", 0.02, 0.5697, 0.8693], ["O", 0.6651, 0.4774, 0.6205], ["O", 0.6287, 0.6292, 0.7953], ["O", 0.6513, 0.5207, 0.0536], ["O", 0.8786, 0.9823, 0.3806], ["O", 0.9894, 0.5642, 0.2899], ["O", 0.4398, 0.746, 0.7054], ["O", 0.2914, 0.4128, 0.7701], ["Al", 0.9299, 0.624, 0.4198], ["Al", 0.1384, 0.5793, 0.2579], ["Al", 0.9633, 0.6897, 0.9114], ["Si", 0.3814, 0.1086, 0.8603], ["O", 0.8455, 0.5439, 0.7124], ["O", 0.3069, 0.8172, 0.0445], ["O", 0.9257, 0.168, 0.4768], ["O", 0.1312, 0.3469, 0.9032], ["O", 0.6904, 0.911, 0.2465], ["O", 0.8657, 0.1498, 0.8868], ["O", 0.1409, 0.226, 0.1133], ["Al", 0.7217, 0.3091, 0.334], ["Al", 0.6212, 0.3553, 0.5395], ["O", 0.7221, 0.1262, 0.0493], ["O", 0.5307, 0.7988, 0.918], ["Al", 0.4341, 0.3183, 0.9374], ["Si", 0.4602, 0.7992, 0.3364], ["Si", 0.9134, 0.461, 0.2275], ["Si", 0.2333, 0.139, 0.6556], ["O", 0.4679, 0.9303, 0.3331], ["Si", 0.2538, 0.3218, 0.4792], ["O", 0.5794, 0.3717, 0.4005], ["O", 0.8955, 0.3569, 0.826]]}, "structure_after_r2scan": {"lattice_angstrom": [[11.923, 0.035, 0.133], [0.035, 11.99, 0.444], [0.133, 0.444, 12.191]], "sites_fractional": [["O", 0.3484, 0.732, 0.25], ["Al", 0.6269, 0.1977, 0.1258], ["O", 0.4078, 0.0035, 0.9415], ["O", 0.7329, 0.7123, 0.1195], ["Al", 0.6351, 0.7901, 0.1812], ["O", 0.1229, 0.3562, 0.4706], ["Al", 0.0033, 0.9482, 0.9363], ["O", 0.4123, 0.5405, 0.3636], ["O", 0.2692, 0.8396, 0.6154], ["Al", 0.5656, 0.5149, 0.7325], ["O", 0.6952, 0.866, 0.483], ["O", 0.8027, 0.5702, 0.4643], ["O", 0.8146, 0.4144, 0.3125], ["O", 0.1945, 0.6094, 0.369], ["O", 0.5496, 0.3008, 0.0338], ["O", 0.1696, 0.0396, 0.6264], ["O", 0.3605, 0.602, 0.0835], ["O", 0.9288, 0.2165, 0.0757], ["Si", 0.8633, 0.262, 0.5562], ["Si", 0.1562, 0.9102, 0.6009], ["O", 0.284, 0.2241, 0.5667], ["O", 0.8106, 0.6391, 0.9354], ["O", 0.2846, 0.4511, 0.5468], ["O", 0.5491, 0.284, 0.6437], ["O", 0.7526, 0.689, 0.6237], ["Al", 0.0466, 0.4468, 0.5501], ["Si", 0.859, 0.1171, 0.0238], ["O", 0.1509, 0.2262, 0.7348], ["Al", 0.7745, 0.8832, 0.3616], ["Al", 0.213, 0.2911, 0.0057], ["O", 0.9989, 0.3735, 0.1951], ["Si", 0.5736, 0.2767, 0.7708], ["O", 0.7402, 0.2884, 0.5004], ["Al", 0.9571, 0.8858, 0.4691], ["Si", 0.019, 0.2432, 0.1662], ["O", 0.8939, 0.7797, 0.3948], ["O", 0.532, 0.1147, 0.1952], ["Si", 0.3358, 0.4725, 0.1258], ["O", 0.5628, 0.726, 0.2948], ["Si", 0.1648, 0.3511, 0.7745], ["O", 0.33, 0.1004, 0.7516], ["O", 0.8588, 0.5312, 0.1191], ["O", 0.9262, 0.955, 0.813], ["Si", 0.3243, 0.5026, 0.6575], ["O", 0.2655, 0.6212, 0.6778], ["Si", 0.9398, 0.8655, 0.727], ["O", 0.8935, 0.7462, 0.7823], ["Al", 0.1915, 0.8387, 0.9303], ["O", 0.0172, 0.5863, 0.5171], ["Al", 0.5487, 0.9786, 0.2264], ["Si", 0.3091, 0.7445, 0.7102], ["O", 0.3815, 0.7311, 0.4407], ["O", 0.4964, 0.1908, 0.8491], ["O", 0.0668, 0.8486, 0.6884], ["O", 0.4562, 0.5195, 0.6477], ["Si", 0.7327, 0.8251, 0.6027], ["Al", 0.5569, 0.7666, 0.7869], ["O", 0.6563, 0.3158, 0.2038], ["O", 0.3322, 0.3921, 0.0208], ["O", 0.7723, 0.174, 0.3244], ["O", 0.5296, 0.881, 0.1197], ["O", 0.0951, 0.9057, 0.4843], ["O", 0.3359, 0.3243, 0.3819], ["Al", 0.5841, 0.41, 0.1175], ["Si", 0.8337, 0.2397, 0.8008], ["O", 0.2231, 0.4638, 0.1974], ["O", 0.3232, 0.213, 0.941], ["O", 0.4521, 0.4278, 0.19], ["Si", 0.8923, 0.1294, 0.3618], ["O", 0.1463, 0.975, 0.9235], ["O", 0.9142, 0.3838, 0.5653], ["Al", 0.451, 0.8754, 0.9983], ["Si", 0.7568, 0.6006, 0.0591], ["Al", 0.777, 0.6514, 0.7873], ["O", 0.2553, 0.7711, 0.8274], ["O", 0.8542, 0.1987, 0.6776], ["O", 0.6992, 0.2656, 0.8061], ["O", 0.0407, 0.7928, 0.953], ["O", 0.1628, 0.6796, 0.1523], ["O", 0.6642, 0.8473, 0.7124], ["O", 0.9943, 0.1579, 0.2749], ["Al", 0.9636, 0.47, 0.7892], ["Si", 0.3231, 0.6352, 0.3738], ["O", 0.5254, 0.3942, 0.8261], ["Al", 0.4476, 0.4062, 0.3415], ["Si", 0.783, 0.5571, 0.5929], ["O", 0.0791, 0.433, 0.6992], ["O", 0.9223, 0.9984, 0.0419], ["O", 0.8691, 0.8778, 0.6058], ["Si", 0.2916, 0.7086, 0.1287], ["O", 0.0155, 0.5616, 0.8742], ["O", 0.6688, 0.4782, 0.6211], ["O", 0.629, 0.626, 0.7935], ["O", 0.6472, 0.5246, 0.054], ["O", 0.8806, 0.9889, 0.3857], ["O", 0.984, 0.5608, 0.2885], ["O", 0.4432, 0.7451, 0.7095], ["O", 0.2905, 0.4047, 0.7556], ["Al", 0.9295, 0.6289, 0.4134], ["Al", 0.134, 0.5668, 0.2502], ["Al", 0.9622, 0.684, 0.9076], ["Si", 0.38, 0.1127, 0.8701], ["O", 0.8475, 0.5398, 0.7141], ["O", 0.3077, 0.8144, 0.038], ["O", 0.9259, 0.1753, 0.4788], ["O", 0.1324, 0.3488, 0.9017], ["O", 0.6898, 0.9075, 0.2494], ["O", 0.8608, 0.1421, 0.8911], ["O", 0.1456, 0.2347, 0.1201], ["Al", 0.7143, 0.3095, 0.3396], ["Al", 0.621, 0.3623, 0.5407], ["O", 0.7321, 0.1236, 0.0681], ["O", 0.5314, 0.7987, 0.917], ["Al", 0.4413, 0.3155, 0.9411], ["Si", 0.4521, 0.7888, 0.335], ["Si", 0.9062, 0.4637, 0.2284], ["Si", 0.2328, 0.1458, 0.6674], ["O", 0.4586, 0.92, 0.329], ["Si", 0.255, 0.3353, 0.4863], ["O", 0.5785, 0.3703, 0.402], ["O", 0.8979, 0.3484, 0.8282]]}, "run_times": ["r²SCAN and HSE06 on the channel's crystal in our DFT code (8 atoms): 44 s on 16 vCPUs (Intel Xeon).", "melt, quench and vibrations of the glass with PET-MAD, 6 runs (121 atoms): 1,973 to 2,787 s each on 4 vCPUs (AMD EPYC).", "r²SCAN relaxation of the glass in our DFT code, 6 runs (121 atoms): 88 to 274 s each on 16 vCPUs (AMD EPYC).", "levels of the glass in our DFT code, once with HSE06 and twice with dielectric-dependent PBE0, 6 runs (121 atoms): 221 to 248 s each on 16 vCPUs (AMD EPYC).", "melt and quench of the insulator on the channel with PET-MAD, 10 runs (247 atoms): 1,041 to 1,520 s each on 16 vCPUs (AMD EPYC, Intel Xeon).", "r²SCAN relaxation of the stack in our DFT code, 10 runs (247 atoms): 175 to 383 s each on 16 vCPUs (AMD EPYC, Intel Xeon)."]}